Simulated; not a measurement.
{"property": "binding energies and charge levels of a defect pair", "host": "silicon", "formula": "Si", "space_group": "Fd-3m", "defect": "Te on a site of Si next to an interstitial N", "symbol": "Te_Si–N_i", "method": "The defects' values and the gaps are calculated by DFT, and not measured. The main ones are the hybrid HSE06's, with r²SCAN's beside them where those were obtained. The program is the DFT code, a plane-wave PAW code, at 420 eV, with one mean-value k-point in each supercell. In every functional the cell is held at r²SCAN's lattice, and the host's sites and the distances between them are r²SCAN's. At each charge r²SCAN relaxed many starts in the small cell (sites, bonds made or broken, spins and random moves), and the best of those in the main cell. HSE06 then relaxed the best few at the charges that might be stable, with further starts where a carrier might settle on one atom. In the main cell the lowest states' energies add r²SCAN's change from that k-point to a 2×2×2 mesh. Charged cells have Kumagai and Oba's correction (Phys. Rev. B 89, 195205), by our own code, with the static permittivity. Band edges are the perfect crystal's in the same functional, a hybrid's from a coarse mesh plus r²SCAN's change to a fine one, and they aren't shifted to the measured gap. As a check of the size, r²SCAN's lowest structures were relaxed again in the large cell. There is no spin–orbit coupling, dispersion term or vibrational energy. Each run's spin is collinear and fixed. Open shells with no net spin were tried only on dangling bonds in a covalent crystal, or where some moments had turned over by themselves. Holes on separate anions were mostly tried only with parallel spins, so their net spin is undecided.", "known_error": "Against 60 measured levels of pairs, most of them in Si and none a deep one in an oxide, this method's HSE06 missed by 0.09 eV on average and by at most 0.42, so close levels or spins may be in the wrong order, and 14 of the 60 came out metastable or at or beyond a band's edge. Against 18 measured binding energies HSE06 missed by 0.21 eV on average and by at most 0.74, nearly always binding too strongly. Other functionals' values weren't checked against measurements. Levels in wide-gap oxides and nitrides are probably less sure, since they move with the share of exact exchange. The large cell moved about 95% of r²SCAN's levels and bindings by 0.09 eV or less, though it tends to move a layered host's further. Searching 61 defects again, with three times the random moves, found a lower state in HSE06 for 5 of them, by 0.2 to 0.5 eV, and at 7 of 183 stable charges.", "definitions": "The two parts are nearest neighbours of their kinds of site, and an interstitial lies beside its partner or on an atom beside it. A binding energy is the separate parts' energy less the pair's, so it's positive where they attract. At a fixed charge the parts share it in the cheapest way that their counted states allow, which may leave a hole (h⁺) or an electron (e⁻) to the crystal. At a given Fermi level each has its own stable charge, and electrons come and go at that level. A neutral defect is the lowest of its neutral state and its charged ones with their carriers given to the crystal, at the band's edge or self-trapped. Each charge has the lowest sites, shape and spin that were found for it, so a level may join states on unlike sites. Levels are thermodynamic. Stable charges, structures and unlabelled values are HSE06's. A level at or just beyond an edge is of a localised state, and may lie inside the real gap, above all where HSE06's is too narrow. Another functional's values are for the same charges, from its own valence band, and may lie outside its own gap. They're left out where no such state was obtained in it, or its lowest isn't counted. A state isn't counted if a carrier has over 30% of its weight spread on the far half of the atoms, so shallow, hydrogen-like levels are missing, and such a donor or acceptor shows as charged across the gap. Nor is one in which the host breaks down at an extreme charge, by joining its anions with more holes than the parts bring or by further atoms leaving their sites, though most that have a milder charge's shape do count, as do most pairs with v_O at +2. Such states weren't searched in full. A state's energy is its cell's less the perfect cell's, with its electrons exchanged at the valence band's top and no reservoir for its atoms. Its nearest atoms are in Å from its middle. An atom's moment is the spin in its share of the cell, which can be a neighbour's dangling bond's. A small v is a vacancy.", "notes_with_values_in_HSE06_unless_they_name_another_method": [], "band_gap_eV": {"HSE06": 1.14, "r2SCAN": 0.77}, "binding_energies": {"at_fixed_charge": [{"reaction": "Te_Si(+1) + N_i(0) → Te_Si–N_i(+1)", "binding_eV": {"HSE06": 1.68, "r2SCAN": 1.55, "r2SCAN_in_the_large_cell": 1.54}}], "by_fermi_level_in_HSE06": [{"fermi_level": "the valence band's top", "reaction": "Te_Si(+2) + N_i(+1) + 2 e⁻ → Te_Si–N_i(+1)", "binding_eV": {"HSE06": 0.45}}, {"fermi_level": "mid-gap", "reaction": "Te_Si(+2) + N_i(0) + e⁻ → Te_Si–N_i(+1)", "binding_eV": {"HSE06": 1.52}}, {"fermi_level": "the conduction band's bottom", "reaction": "Te_Si(0) + N_i(-1) → Te_Si–N_i(+1) + 2 e⁻", "binding_eV": {"HSE06": 1.27}}], "between_neutral_defects_in_HSE06": {"binding_eV": {"HSE06": 1.55}, "with_their_carriers_in_the_crystal": ["Te_Si–N_i(+1)"]}}, "stable_charges_in_HSE06": [1], "charge_transition_levels": [], "parts_alone": {"Te_Si": {"stable_charges_in_HSE06": [2, 1, 0], "charge_transition_levels": [{"transition": "(+2/+1)", "above_valence_band_eV": {"HSE06": 0.74, "r2SCAN": 0.4, "r2SCAN_in_the_large_cell": 0.4}, "below_conduction_band_in_HSE06_eV": 0.41}, {"transition": "(+1/0)", "above_valence_band_eV": {"HSE06": 1.01, "r2SCAN": 0.68, "r2SCAN_in_the_large_cell": 0.66}, "below_conduction_band_in_HSE06_eV": 0.13}]}, "N_i": {"stable_charges_in_HSE06": [1, 0, -1], "charge_transition_levels": [{"transition": "(+1/0)", "above_valence_band_eV": {"HSE06": 0.5, "r2SCAN": 0.23, "r2SCAN_in_the_large_cell": 0.24}, "below_conduction_band_in_HSE06_eV": 0.65}, {"transition": "(0/-1)", "above_valence_band_eV": {"HSE06": 0.86, "r2SCAN": 0.58, "r2SCAN_in_the_large_cell": 0.57}, "below_conduction_band_in_HSE06_eV": 0.28}]}}, "states": [{"method": "HSE06, with r²SCAN's change to the finer mesh in its energy", "charge": 3, "stable_for_fermi_levels_eV": null, "net_spin_μB": 0, "structure": "One N lies between the sites, with 3 Si at 1.70 to 1.80 Å. One Te lies on a 4-fold site of Si, with 4 Si at 2.62 to 2.85 Å. Those two atoms are 3.85 Å apart.", "energy_eV": {"HSE06": -6730.094}, "of_which_Kumagai_Oba_correction_eV": 1.123}, {"method": "HSE06, with r²SCAN's change to the finer mesh in its energy", "charge": 2, "stable_for_fermi_levels_eV": null, "net_spin_μB": 1, "structure": "One N lies between the sites, with 3 Si at 1.72 to 1.75 Å. One Te lies on a 4-fold site of Si, with 4 Si at 2.60 to 2.97 Å. Those two atoms are 4.22 Å apart. Of the host's other atoms, these have drawn apart: Si–Si from 2.36 to 3.08 Å. Its largest moments, in μB, are 0.29 on Si and 0.14 on Si.", "energy_eV": {"HSE06": -6730.377}, "of_which_Kumagai_Oba_correction_eV": 0.544}, {"method": "HSE06, with r²SCAN's change to the finer mesh in its energy", "charge": 1, "stable_for_fermi_levels_eV": [0.0, 1.14], "net_spin_μB": 0, "structure": "One N lies between the sites, with 3 Si at 1.71 to 1.75 Å. One Te lies on a 4-fold site of Si, with 4 Si at 2.55 to 3.00 Å. Those two atoms are 4.44 Å apart. Of the host's other atoms, these have drawn apart: Si–Si from 2.36 to 3.15 Å.", "energy_eV": {"HSE06": -6730.767}, "of_which_Kumagai_Oba_correction_eV": 0.172, "nearest_atoms": ["N 1.53 -1.53 -0.52", "Te -1.53 1.53 0.52", "Si 2.68 -2.67 -1.05", "Si 1.02 -1.02 1.06", "Si 0.33 -0.32 -0.95", "Si -3.06 3.06 -0.83", "Si -0.06 2.98 2.09", "Si -2.98 0.06 2.09", "Si 1.25 -4.07 -2.24", "Si 4.07 -1.25 -2.24"]}, {"method": "HSE06, with r²SCAN's change to the finer mesh in its energy", "charge": 0, "stable_for_fermi_levels_eV": null, "net_spin_μB": 1, "structure": "One Te lies 0.65 Å from a 4-fold site of Si, with 5 Si at 2.63 to 2.91 Å. One N lies between the sites, with 3 Si at 1.73 to 1.77 Å. Those two atoms are 3.44 Å apart. Of the host's other atoms, these have drawn apart: Si–Si from 2.36 to 3.11 Å. Its largest moments, in μB, are 0.17 on Si and 0.14 on Si.", "energy_eV": {"HSE06": -6728.997}, "of_which_Kumagai_Oba_correction_eV": 0}, {"method": "HSE06, with r²SCAN's change to the finer mesh in its energy", "charge": -1, "stable_for_fermi_levels_eV": null, "net_spin_μB": 0, "structure": "One Te lies 0.67 Å from a 4-fold site of Si, with 5 Si at 2.65 to 2.93 Å. One N lies between the sites, with 3 Si at 1.74 to 1.76 Å. Those two atoms are 3.43 Å apart. Of the host's other atoms, these have drawn apart: Si–Si from 2.36 to 3.10 Å.", "energy_eV": {"HSE06": -6727.747}, "of_which_Kumagai_Oba_correction_eV": -0.006}], "search": {"charges_tried": [-1, 0, 1, 2, 3, 4, 5], "r2SCAN_relaxations_in_the_small_cell": 439, "r2SCAN_relaxations_in_the_main_cell": 35, "HSE06_relaxations": 12}, "host_crystal": {"lattice": "relaxed in r²SCAN", "primitive_cell_Å": ["0.0000 2.7221 -2.7221", "-2.7221 -2.7221 0.0000", "0.0000 2.7221 2.7221"], "atoms_Å": ["Si -2.0415 0.6805 -2.0416", "Si -0.6805 2.0416 2.0416"], "static_permittivity_in_r2SCAN_xx_yy_zz": [11.7, 11.7, 11.7], "supercells": {"small": {"atoms": 64, "nearest_image_Å": 10.9}, "main": {"atoms": 216, "nearest_image_Å": 16.3, "matrix": [[-3, -6, -3], [-3, 0, 3], [-3, 0, -3]], "k_point": [0.23, -0.23, -0.25]}, "large": {"atoms": 512, "nearest_image_Å": 21.8}}}, "run_times": ["search of many r²SCAN relaxations, four at a time, in the small cell, 11 runs (64 to 65 atoms): 687 to 1,584 s each on 16 vCPUs (AMD EPYC).", "r²SCAN relaxation, in the main cell, 36 runs: 70 to 1,258 s each on 8 vCPUs (AMD EPYC).", "HSE06 band edges, in the primitive cell (2 atoms): 7 s on 32 vCPUs (AMD EPYC).", "r²SCAN band edges, in the primitive cell, 2 runs (2 atoms): 6 to 14 s each on 32 vCPUs (AMD EPYC).", "HSE06 relaxation, in the main cell, 13 runs: 7 to 48 s each on one H100.", "r²SCAN single point, in the main cell on 2×2×2 k-points, 18 runs: 87 to 300 s each on 16 vCPUs (AMD EPYC, Intel Xeon).", "r²SCAN single point, in the main cell, 9 runs: 56 to 156 s each on 8 vCPUs (AMD EPYC).", "r²SCAN relaxation, in the large cell: 113 s on 32 vCPUs (AMD EPYC).", "r²SCAN relaxation, in the large cell: 10 s on one H100."]}